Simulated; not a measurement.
{"material": "amorphous SiO₂/largely crystalline HfO₂ with an oxide layer of 50% Dy and 50% Po", "family": "dipole layers between amorphous silica and largely crystalline hafnia", "design": {"dopant": "Dy", "codopant": "Po", "share": 50}, "added_cations_1e14_per_cm2": {"Dy": 3.63, "Po": 3.63}, "method": "Learned potentials made this structure. NEP89 quenched the two films, and PET-MAD relaxed them, and then, with every mass set to 25 u, melted the middle of the stack at 5000 K, held it at 3200 K for 4.5 ps, cooled it to 1400 K in 9 ps and then to 100 K, and relaxed it. r²SCAN in our DFT code at 500 eV (PAW, Γ point, dipole correction) then relaxed it for up to 12 steps, towards 0.12 eV/Å. Atoms tagged 0 stayed where the potentials put them, and those tagged 2 moved as one body. The undoped stacks' and crystalline oxides' values were calculated beforehand in our DFT code, with the same PAW files. A threshold shift is the vacuum step of a blank, which is the same stack with a layer of HfO₂, less this stack's. The learned potential is poor for open 4f shells, so it melted Y in place of Dy, and only the DFT relaxation tells the two apart. There Dy is trivalent, with its 4f electrons held in the core, so their levels are left out of the gap.", "check_against_measurements": "This method missed its check: for six elements, differences between mean shifts were 0.32 V off, where 0.25 was allowed and predicting no change gives 0.44. That supports a large change's direction, and not its size. The other quantities are unchecked. Measured with Dy alone, in other stacks: about −0.25 V from a 1 nm cap, of which an unknown share reached the interface (Van Elshocht et al., Journal of Vacuum Science and Technology B 27, 209, 2009). No measured shift was compared for Po.", "limits": "There is no silicon channel, gate metal or fixed charge, and the layer was put at the interface by hand. The potentials have no explicit long-range electrostatics. PET-MAD's energies favour large dipoles more than r²SCAN's do, so it probably exaggerates differences between layers. The slab's free faces can set its gap. The melt's height is fixed by an assumed volume for each oxide, which the added thickness mostly repeats.", "note": "This is one small glass. Its step scatters from glass to glass by 0.6 to 1.2 V, depending on the layer, so only the mean of many is a prediction. A state's shares are as our DFT code divides it among the atoms, and another division would give other shares.", "caution": "Some of these results are doubtful; see the notes after them.", "zero_of_the_shifts": "The blank only adds HfO₂ to HfO₂, which should shift nothing, yet its vacuum step lies 0.26 ± 0.05 V from that of the stack with no layer, for an unknown cause. So the zero of these shifts is unsure by about that much, and those from the blank were mostly more negative than the measured ones.", "threshold_shift_of_all_cells_V": {"mean": -0.681, "standard_error": 0.073, "cells": 126, "mean_from_the_stack_with_no_layer": -0.402}, "r2SCAN": {"vacuum_step_hafnia_less_silica_eV": 0.152, "slab_gap_eV": 2.314, "highest_filled_state_shares": {"Si": 0.0, "O": 0.96, "Hf": 0.04, "Dy": 0.0, "Po": 0.0}, "lowest_empty_state_shares": {"Si": 0.05, "O": 0.51, "Hf": 0.0, "Dy": 0.01, "Po": 0.43}, "threshold_shift_V": -2.018, "largest_force_left_eV_per_angstrom": 0.108, "dopants": {"Dy": {"effective_coordination_number": 5.76, "oxygen_bond_angstrom": 2.298, "share_of_its_oxygens_on_Si": 0.61, "share_of_its_oxygens_on_Hf": 0.61}, "Po": {"effective_coordination_number": 3.23, "oxygen_bond_angstrom": 2.051, "share_of_its_oxygens_on_Si": 0.23, "share_of_its_oxygens_on_Hf": 0.69}}, "Si_O_Si_bridges": 40, "oxygens_on_one_Si": 17, "O_O_bonds": 0}, "structure_from_the_learned_potentials": {"cell_angstrom": [10.5, 10.5, 29.0], "elements": "Si O O O O Si O Si O O O O O O O O Si O O O O Si Si O Si Si Si Si O O O O O O O O O Si O O O Si Si O O O Si O Si Si Si Si O O Si O O O O O O O Si Si O O Si Si O Si O O O O O O O Hf O O O O O O Hf Hf Hf Hf Hf Hf Hf O O Hf Hf Hf Hf Hf Hf Hf Hf Hf Hf O O O O O Hf O O O Hf O O Hf O O O O O O O O O O O O O Hf O O Hf O O O O O Hf O O O O O O Dy Po O O O O Po O O O Dy O O O Dy Dy O Po O Po O", "tags": "0000011001100101111111111000100010000001101111100111010010010100111111102211121211121211122221211111122122122111212211122212221222112222111221121111111111111111111111", "positions_angstrom": [[9.438, 1.567, 7.25], [3.667, 6.087, 7.409], [10.252, 8.343, 5.629], [7.912, 2.169, 7.402], [0.241, 3.894, 8.531], [2.773, 2.477, 16.576], [2.741, 3.652, 15.381], [0.986, 3.529, 7.157], [6.335, 0.138, 7.164], [6.334, 4.698, 11.169], [6.01, 9.91, 11.038], [3.45, 8.221, 8.932], [4.907, 9.695, 5.272], [0.326, 1.05, 11.298], [9.073, 8.654, 8.129], [2.427, 4.084, 12.147], [1.259, 5.264, 12.203], [4.512, 6.396, 11.861], [0.523, 5.136, 10.783], [6.664, 7.444, 13.693], [1.391, 8.173, 14.58], [5.037, 5.52, 10.649], [7.586, 1.464, 13.481], [3.527, 6.265, 14.661], [9.944, 4.855, 9.62], [6.342, 1.71, 7.519], [2.511, 9.424, 8.342], [1.383, 8.343, 5.833], [1.725, 6.839, 12.111], [2.467, 2.821, 7.28], [5.47, 8.047, 7.213], [5.261, 2.635, 6.703], [5.418, 2.457, 15.007], [9.355, 0.16, 6.469], [1.267, 4.969, 6.483], [10.402, 2.577, 6.394], [9.43, 6.233, 8.869], [3.481, 10.419, 5.684], [10.253, 1.352, 8.644], [1.836, 10.456, 9.375], [5.376, 6.447, 9.344], [2.72, 5.62, 6.163], [8.018, 6.597, 14.089], [8.758, 4.156, 10.54], [5.916, 1.798, 9.112], [4.115, 2.111, 11.5], [10.439, 1.034, 12.887], [7.583, 8.795, 5.884], [6.082, 9.27, 6.349], [3.092, 3.27, 10.89], [10.469, 8.832, 14.02], [9.429, 7.77, 9.441], [2.229, 6.995, 5.399], [2.556, 9.112, 11.605], [9.071, 9.065, 6.54], [2.196, 9.582, 5.114], [8.82, 0.53, 12.826], [1.453, 8.596, 7.439], [3.56, 4.339, 5.496], [8.363, 8.026, 10.596], [3.37, 10.364, 7.324], [0.477, 8.059, 9.978], [4.518, 7.212, 8.221], [3.714, 2.834, 6.183], [6.358, 0.393, 13.509], [0.566, 5.075, 13.62], [1.193, 8.284, 11.419], [7.735, 4.269, 11.83], [3.954, 4.385, 10.099], [0.916, 1.241, 9.809], [1.998, 2.47, 9.98], [3.457, 1.497, 5.253], [0.284, 9.716, 21.86], [3.788, 1.942, 22.068], [8.202, 6.028, 19.395], [1.478, 8.403, 17.236], [8.776, 8.026, 17.681], [7.287, 0.47, 23.448], [8.692, 3.057, 20.188], [7.283, 9.715, 21.861], [5.894, 1.349, 17.237], [5.558, 8.36, 20.255], [5.826, 4.866, 15.644], [5.535, 6.876, 23.879], [7.012, 4.458, 19.757], [3.786, 0.468, 23.447], [8.489, 9.876, 16.957], [7.419, 7.928, 19.42], [2.014, 6.868, 16.069], [2.035, 8.307, 22.344], [9.036, 3.06, 22.364], [9.034, 4.434, 23.833], [2.036, 1.62, 23.884], [9.087, 5.714, 17.372], [5.535, 8.306, 22.344], [0.411, 8.518, 19.079], [0.276, 3.775, 15.126], [7.09, 2.984, 16.304], [3.794, 4.027, 19.667], [5.304, 0.297, 15.358], [4.111, 7.394, 19.076], [7.284, 5.726, 23.458], [3.784, 5.727, 23.458], [1.111, 2.246, 16.597], [9.034, 6.875, 23.879], [5.534, 9.681, 23.811], [8.992, 3.983, 15.901], [2.033, 4.434, 23.833], [5.536, 3.058, 22.365], [1.924, 3.347, 20.232], [7.428, 4.262, 17.827], [5.528, 3.04, 20.187], [0.285, 5.726, 23.457], [9.772, 9.509, 15.417], [3.783, 4.466, 21.879], [0.286, 0.47, 23.447], [0.133, 6.551, 18.719], [2.135, 8.271, 20.05], [0.499, 5.599, 16.269], [0.284, 4.468, 21.877], [5.535, 4.434, 23.832], [7.286, 4.468, 21.878], [8.547, 1.655, 17.512], [0.285, 1.945, 22.068], [9.038, 9.679, 23.812], [2.034, 6.876, 23.877], [3.473, 3.06, 17.9], [3.785, 7.19, 22.062], [0.284, 7.189, 22.06], [9.035, 8.305, 22.344], [9.225, 8.449, 20.253], [7.315, 9.936, 18.753], [2.037, 3.058, 22.364], [9.036, 1.618, 23.886], [7.285, 7.189, 22.061], [7.287, 1.944, 22.07], [7.968, 1.71, 15.018], [10.33, 4.115, 18.407], [0.818, 5.102, 19.901], [5.538, 1.619, 23.886], [2.036, 9.681, 23.812], [3.301, 1.018, 16.062], [6.075, 7.393, 18.007], [3.78, 9.715, 21.859], [7.988, 6.378, 15.698], [7.63, 9.011, 12.29], [9.991, 2.082, 18.844], [7.495, 2.803, 12.547], [0.001, 2.453, 13.622], [2.657, 5.724, 19.474], [5.215, 5.545, 19.604], [4.674, 0.556, 10.203], [3.686, 6.873, 17.186], [0.757, 0.019, 13.867], [10.419, 10.307, 18.039], [3.631, 7.898, 13.082], [10.487, 8.88, 12.331], [4.286, 9.493, 18.134], [4.351, 9.122, 14.838], [1.335, 10.292, 16.162], [5.639, 7.368, 15.949], [9.184, 7.702, 13.796], [5.478, 0.298, 19.035], [6.761, 9.535, 15.997], [4.465, 4.273, 14.295], [8.148, 5.306, 13.048]]}, "structure_after_r2SCAN": {"cell_angstrom": [10.5, 10.5, 29.0], "elements": "Si O O O O Si O Si O O O O O O O O Si O O O O Si Si O Si Si Si Si O O O O O O O O O Si O O O Si Si O O O Si O Si Si Si Si O O Si O O O O O O O Si Si O O Si Si O Si O O O O O O O Hf O O O O O O Hf Hf Hf Hf Hf Hf Hf O O Hf Hf Hf Hf Hf Hf Hf Hf Hf Hf O O O O O Hf O O O Hf O O Hf O O O O O O O O O O O O O Hf O O Hf O O O O O Hf O O O O O O Dy Po O O O O Po O O O Dy O O O Dy Dy O Po O Po O", "tags": "0000011001100101111111111000100010000001101111100111010010010100111111102211121211121211122221211111122122122111212211122212221222112222111221121111111111111111111111", "positions_angstrom": [[9.438, 1.567, 7.25], [3.667, 6.087, 7.409], [10.252, 8.343, 5.629], [7.912, 2.169, 7.402], [0.241, 3.894, 8.531], [2.836, 2.555, 16.341], [2.82, 3.734, 15.16], [0.986, 3.529, 7.157], [6.335, 0.138, 7.164], [6.427, 4.642, 11.003], [5.83, 9.761, 11.026], [3.45, 8.221, 8.932], [4.907, 9.695, 5.272], [0.365, 1.117, 11.232], [9.073, 8.654, 8.129], [2.496, 4.118, 12.04], [1.366, 5.331, 12.099], [4.592, 6.26, 11.811], [0.593, 5.213, 10.704], [6.708, 7.49, 13.505], [1.46, 8.242, 14.398], [5.11, 5.451, 10.556], [7.635, 1.49, 13.369], [3.6, 6.342, 14.439], [9.985, 4.875, 9.6], [6.342, 1.71, 7.519], [2.511, 9.424, 8.342], [1.383, 8.343, 5.833], [1.876, 6.89, 11.974], [2.467, 2.821, 7.28], [5.47, 8.047, 7.213], [5.261, 2.635, 6.703], [5.509, 2.538, 14.806], [9.355, 0.16, 6.469], [1.267, 4.969, 6.483], [10.402, 2.577, 6.394], [9.43, 6.233, 8.869], [3.481, 10.419, 5.684], [10.253, 1.352, 8.644], [1.836, 10.477, 9.336], [5.415, 6.448, 9.302], [2.72, 5.62, 6.163], [8.075, 6.66, 13.916], [8.855, 4.11, 10.496], [5.899, 1.73, 9.108], [4.135, 2.083, 11.452], [10.471, 1.114, 12.804], [7.583, 8.795, 5.884], [6.082, 9.27, 6.349], [3.15, 3.259, 10.818], [10.531, 8.885, 13.863], [9.471, 7.773, 9.426], [2.229, 6.995, 5.399], [2.666, 9.163, 11.448], [9.071, 9.065, 6.54], [2.196, 9.582, 5.114], [8.87, 0.571, 12.706], [1.453, 8.596, 7.439], [3.56, 4.339, 5.496], [8.418, 8.057, 10.577], [3.37, 10.364, 7.324], [0.539, 8.058, 9.895], [4.518, 7.212, 8.221], [3.714, 2.834, 6.183], [6.395, 0.448, 13.313], [0.648, 5.174, 13.498], [1.3, 8.322, 11.31], [7.805, 4.275, 11.737], [4.038, 4.323, 9.986], [0.945, 1.278, 9.761], [2.057, 2.477, 9.898], [3.457, 1.497, 5.253], [0.344, 9.777, 21.599], [3.848, 2.003, 21.807], [8.249, 6.104, 19.168], [1.539, 8.448, 17.02], [8.833, 8.108, 17.455], [7.347, 0.531, 23.188], [8.763, 3.14, 19.947], [7.343, 9.776, 21.6], [5.929, 1.381, 17.059], [5.599, 8.48, 19.996], [5.846, 4.973, 15.484], [5.595, 6.937, 23.618], [7.056, 4.538, 19.531], [3.846, 0.529, 23.186], [8.536, 9.972, 16.76], [7.476, 8.009, 19.207], [2.079, 6.926, 15.857], [2.095, 8.368, 22.083], [9.096, 3.121, 22.103], [9.094, 4.495, 23.572], [2.097, 1.681, 23.623], [9.13, 5.806, 17.189], [5.596, 8.367, 22.083], [0.469, 8.598, 18.855], [0.334, 3.85, 15.0], [7.155, 3.028, 16.14], [3.854, 4.104, 19.429], [5.356, 0.363, 15.189], [4.157, 7.464, 18.848], [7.345, 5.787, 23.198], [3.845, 5.788, 23.197], [1.18, 2.327, 16.383], [9.095, 6.936, 23.618], [5.594, 9.742, 23.55], [9.029, 4.015, 15.686], [2.093, 4.495, 23.572], [5.596, 3.119, 22.104], [1.979, 3.413, 19.964], [7.49, 4.328, 17.611], [5.584, 3.096, 19.914], [0.345, 5.787, 23.196], [9.818, 9.563, 15.224], [3.843, 4.527, 21.618], [0.346, 0.531, 23.186], [0.179, 6.628, 18.525], [2.202, 8.338, 19.798], [0.546, 5.677, 16.095], [0.344, 4.529, 21.617], [5.595, 4.496, 23.572], [7.346, 4.529, 21.617], [8.592, 1.735, 17.346], [0.346, 2.006, 21.808], [9.098, 9.74, 23.551], [2.094, 6.937, 23.616], [3.543, 3.135, 17.655], [3.846, 7.251, 21.801], [0.344, 7.25, 21.8], [9.096, 8.366, 22.083], [9.283, 8.515, 20.004], [7.372, 10.016, 18.544], [2.097, 3.12, 22.103], [9.096, 1.679, 23.625], [7.345, 7.25, 21.8], [7.347, 2.005, 21.809], [8.007, 1.648, 14.916], [10.39, 4.18, 18.18], [0.886, 5.182, 19.671], [5.598, 1.68, 23.625], [2.096, 9.742, 23.552], [3.357, 1.093, 15.834], [6.139, 7.448, 17.8], [3.841, 9.776, 21.598], [8.03, 6.437, 15.51], [7.619, 9.092, 12.217], [10.036, 2.185, 18.646], [7.556, 2.847, 12.487], [0.002, 2.553, 13.485], [2.715, 5.798, 19.23], [5.275, 5.62, 19.39], [4.617, 0.515, 10.178], [3.748, 6.921, 16.962], [0.827, 0.113, 13.742], [10.497, 10.391, 17.804], [3.817, 7.955, 12.889], [10.606, 8.943, 12.196], [4.326, 9.548, 17.872], [4.417, 9.178, 14.66], [1.408, 10.347, 15.985], [5.685, 7.428, 15.764], [9.235, 7.765, 13.614], [5.517, 0.302, 18.828], [6.813, 9.584, 15.797], [4.548, 4.37, 14.128], [8.2, 5.363, 12.894]]}, "notes_on_the_results": {"known_limit": "Where our DFT code holds a lanthanide's 4f shell in the core, it uses pslibrary's PAW files with an added f projector. That projector was set by agreement with VASP, so a repeat in VASP isn't wholly independent. "}, "run_times": ["melt and quench of 2 cells with the learned potential PET-MAD, 64 runs (166 atoms): 2,064 to 7,037 s each on 4 vCPUs (AMD EPYC, Intel Xeon).", "r²SCAN relaxation in our DFT code, 128 runs (166 atoms): 518 to 2,985 s each on 16 vCPUs (AMD EPYC, Intel Xeon).", "HSE06 single point in our DFT code, 4 runs (166 atoms): 875 to 1,582 s each on 16 vCPUs (AMD EPYC, Intel Xeon)."]}